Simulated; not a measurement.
{"formula": "AuS2Cl2", "space_group": "P-1", "property": "Mössbauer parameters", "of": {"nucleus": "197Au"}, "method": {"name": "r²SCAN+rVV10", "program": "dft", "known_error": "Those of linear gold(I) were 11 to 38% too small, and those of square-planar gold(III) up to 1.9 mm/s off, most of all where the measured one is near zero."}, "notes": ["Spin–orbit coupling is left out, which can move the gradients at and beside Au. In our tests it moved some heavy elements' by next to nothing, and Bi's in Bi₂Se₃ by over half."], "caution": "The crystal's structure or ground state is in some doubt; see the notes after the results.", "structure": {"cell": {"a": 6.133, "b": 6.311, "c": 7.86, "alpha": 95.19, "beta": 114.05, "gamma": 109.93}, "sites": [["Au", "2i", 0.1977, 0.3407, 0.0201], ["S", "2i", 0.0746, 0.0977, 0.4159], ["S", "2i", 0.2199, 0.0326, 0.8463], ["Cl", "2i", 0.1829, 0.6597, 0.2243], ["Cl", "2i", 0.4316, 0.6478, 0.7286]], "relaxed_in": "r²SCAN+rVV10", "starting_structure": "a calculated one from the Alexandria database"}, "values": {"sites": {"Au": {"isomer_shift_mm_per_s": null, "quadrupole_splitting_mm_per_s": -1.44, "Vzz_1e21_V_per_m2": -12.6, "asymmetry": 0.68, "Vzz_axis": "towards a neighbouring Cl"}}}, "ground_state": {"method": "r²SCAN+rVV10", "program": "dft", "energy_above_hull_meV_per_atom": 0, "magnetic_order": "none"}, "notes_on_the_results": {"notes": ["The parameters are for atoms at rest. Velocities are for the γ ray of 77.3 keV. The splitting has the sign of eQVzz, for the ground level's tabulated quadrupole moment Q of +547 mb (Stone, IAEA, INDC(NDS)-0833, 2021).", "At Au the isomer shift comes out as +0.33 mm/s.", "By Löwdin's projections in the DFT code, Au's d orbitals hold 9.38 electrons, and dxy + dx²−y² − (dxz + dyz)/2 − dz² is +0.26, with z along the axis of Vzz. These counts move charge from anions to cations, so they compare only between sites with like neighbours, and to about 0.03 electron. A positive imbalance makes Vzz more positive, but uneven p orbitals, which aren't counted, often outweigh it.", "The isomer shift is against a source in Pt, from the density at the nucleus by a straight line that is fitted to the measured shifts of 12 sites. It misses those by nearly a fifth of their range, so the shift isn't given as a value.", "The remaining notes are on the crystal's structure and ground state.", "In our tests on compounds of Rh, Ir, Pd, Pt or Au with oxygen or a halogen, so narrow a gap in r²SCAN+rVV10 was typically 45 to 65% narrower than HSE06's, which may itself be too wide."]}, "run_times": {"this_property": ["r²SCAN+rVV10 single point with electric field gradients (10 atoms, 180 k-points): 54 s on 4 vCPUs (Intel Xeon).", "r²SCAN+rVV10 single point (10 atoms, 180 k-points): 9 s on 16 vCPUs (AMD EPYC).", "Together these used 6.0 vCPU-minutes."]}}